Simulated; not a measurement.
{"stack_from_the_bottom_up": "Mo(110) | 4 atomic planes of TiC(001) | Mo(110)", "subject": "The electrical resistance and the adhesion of a thin crystalline layer between two conductors, as at the floor of a via in a chip's wiring.", "series": ["Conductors on both sides of 4 atomic planes of TiC(001) (what changes is the conductor, and with it the match of the lattices)", "Liners between two crystals of Mo(110) (what changes is the liner, which is one sheet, a film of about 1 nm, or a few such films)"], "method": {"structure": "Plane-wave PAW r²SCAN in our DFT code, at 0 K, with a smooth cutoff centred on 450 eV and no spin–orbit coupling. The slab has 108 atoms and 48 Å², with vacuum beyond it and a dipole correction. Its crystals share one plane lattice, at which each bulk was relaxed along the normal. Each lead's outer planes keep that bulk's spacing, and the upper ones move as one block. The rest was relaxed with 16 k-points in the plane and 0.2 eV of Gaussian smearing, without spin.", "search": "The learned potentials PET-MAD-XS and PET-MAD proposed forms, in 630 relaxations and short anneals. Those varied each crystal's translation and twin, and the number of each lead's atoms at its face (by whole formula units), which come from or go to its bulk. 2 of 2 independent searches ended within 0.01 J/m² of PET-MAD's lowest. r²SCAN relaxed 4 forms, and the lowest that kept both leads' crystals whole is given. The faces, their terminations and orientation, and the repeat were chosen, and not searched. The interfaces were kept sharp, so mixing and reaction weren't tried.", "resistance": "Landauer transmission at zero bias between two semi-infinite perfect crystals, from plane-wave PAW DFT in our DFT code, in r²SCAN, PBEsol and LAK (the meta-GGA of Lebeda, Aschebrock and Kümmel), all on one structure. The junction's potential comes from a slab of 178 atoms, with about 15 Å or more of each crystal, k-points that span 38 Å or more, a Gaussian smearing of 0.1 eV and no search for lower electronic states. Each crystal's potential comes from a bulk run of its own. The plane waves fade out smoothly around 450 eV in r²SCAN, 390 eV in PBEsol and 570 eV in LAK. The conductance per area, G, is averaged over the electrons' energies at 300 K, with the atoms at rest, and is summed over 112 inequivalent k-points in r²SCAN, on a fixed mesh of 22×10. With G₁ and G₂ the perfect crystals' ballistic conductances, the specific resistance is 1/G − (1/G₁ + 1/G₂)/2, a formula that takes the arriving electrons' directions to be randomised. 1 fΩ m² is 10⁻¹⁵ Ω m².", "adhesion": "The work of adhesion parts two materials. A bare lead is left with a perfect, pure face, for which any atoms come from or go to its bulk, and a film stays on its other side. The stack has the same layers from both ends, so only its upper side was parted. Each half keeps the stack's plane lattice, and was shaken and relaxed by r²SCAN, with no search for reconstructions. The energies are single points with 36 k-points and 0.15 eV of smearing, extrapolated to none, each with a search for lower electronic states, which tries other magnetic orders in r²SCAN only. PBEsol and RPBE use r²SCAN's structures, scaled evenly to their own mean volume of the two leads."}, "checks_and_errors": {"resistance": "This method missed its lab check. On sharp joins of 27 pairs of elemental metals, the main method differed from the resistances measured in cold, mostly sputtered multilayers by a factor of 1.8 on average, with 16 too high, and several off by over threefold. A magnet counted by a quarter of the sum of its two spins' resistances. Without the 4 pairs that mix most in those samples the mean factor was 1.6. Where two pairs' measurements differ by over 75%, it ordered them rightly 83% of the time. Through a layer of h-BN it was many orders of magnitude under the one measurement, whose transferred sheet may not have been in clean contact. We found no usable measurement for a conducting liner, a residue or a compound's join. As a second code, SIESTA with TBtrans repeated 88 of our smaller junctions in PBEsol, on the same structures and by the same formula. Of those, 53 had a liner or residue, and 81 were drawn at random. It gave no result on 2 more. It hadn't finished 2 more. Our DFT code's whole resistance differed from SIESTA's by a median 1.9%, and by at most 17%.", "adhesion": "Works of adhesion missed our lab check, on 12 similar pairs, nearly all with Cu. Clean cells at 0 K differed from the measurements, most of which were made hot, by 99% of their size on average (10 too high).", "our_tests_of_these_stacks": "In 12 stacks, longer leads with refined k-points moved the resistance by under 4%, but by 9% through graphene. In eight, denser k-points moved the work by under 1%. Relaxing 4 Å more of each lead moved the work by up to 3%, and the resistance by up to 4% in six joins and by 5, 9 and 21% through three crystalline films. In 11 such stacks drawn at random, a search of twice the effort from another seed found a form over 0.01 J/m² lower once, by 0.08 J/m². The match matters more: Mo(001) | TiN(001) | Mo(001) had about three times the resistance and twice the adhesion with Mo[100] along TiN[110], atom for atom, as with their cube axes aligned, at 8:9 cells.", "limits": "The film has no vacancies or grain boundaries, and its atoms are at rest, so it lacks a real film's own resistivity, and its resistance needn't rise with its thickness. A real liner is often amorphous, off its formula or oxidised. A small repeat has no widely spaced misfit dislocations, and fixes the crystals' orientation and strain."}, "layers_in_r²SCAN": {"lower Mo": {"crystal": "bcc", "surface_cells": 7, "principal_strains_in_the_plane_percent": [-0.6, -1.0], "strain_along_the_normal_percent": 0.7}, "TiC": {"crystal": "rock salt", "surface_cells": 5, "principal_strains_in_the_plane_percent": [2.0, 1.3], "height_from_its_lowest_atom_to_its_highest_A": 7.51, "mean_and_largest_distance_of_an_atom_from_its_crystal's_site_A": [0.12, 0.53], "least_angle_between_its_closest_rows_of_metal_atoms_and_those_of_the_crystal_below_deg": 9}, "upper Mo": {"crystal": "bcc", "surface_cells": 7, "principal_strains_in_the_plane_percent": [-0.6, -1.0], "strain_along_the_normal_percent": 0.7, "least_angle_between_its_closest_rows_of_metal_atoms_and_those_of_the_crystal_below_deg": 9}, "atoms_added_to_the_lower_and_the_upper_lead's_perfect_face": [-1, -1]}, "resistance": {"by_method": {"r²SCAN": {"specific_resistance_fOhm_m2": 3.61, "conductance_per_fOhm_m2": 0.224, "perfect_crystal's_ballistic_conductance_per_fOhm_m2": 1.17, "percent_of_channels_reflected": 80.9, "change_in_the_resistance_on_every_other_k_point_percent": -5.1}, "PBEsol": {"specific_resistance_fOhm_m2": 3.49, "conductance_per_fOhm_m2": 0.232, "perfect_crystal's_ballistic_conductance_per_fOhm_m2": 1.22, "percent_of_channels_reflected": 80.9, "change_in_the_resistance_on_every_other_k_point_percent": -5.3}, "LAK": {"specific_resistance_fOhm_m2": 3.77, "conductance_per_fOhm_m2": 0.2148, "perfect_crystal's_ballistic_conductance_per_fOhm_m2": 1.13, "percent_of_channels_reflected": 80.9, "change_in_the_resistance_on_every_other_k_point_percent": -3.9}}, "range_across_methods_as_percent_of_their_mean": 7.7, "what_it_adds_to_a_via_of_10_by_10_nm_in_r²SCAN_ohm": 36.1}, "adhesion": {"TiC | upper Mo": {"work_of_adhesion_J_m2": {"r²SCAN": 3.55, "PBEsol": 3.87, "RPBE": 3.02}, "work_functions_of_the_parted_faces_in_r²SCAN_eV": {"lower half": 4.58, "upper half": 4.6}}}, "with_copper_for_comparison": {"Cu(111) | 4 atomic planes of TiC(001) | Cu(111)": {"specific_resistance_fOhm_m2": {"r²SCAN": 8.37, "PBEsol": 7.67, "LAK": 8.62}, "work_of_adhesion_J_m2": {"r²SCAN": 1.99, "PBEsol": 2.17, "RPBE": 1.5}}}, "bonds_and_charges_in_r²SCAN": {"lower Mo | TiC": {"spacing_of_the_two_first_layers_A": 2.14, "their_ranges_of_heights_A": [0.32, 0.74], "pairs_of_the_two_materials": {"Mo-C": {"shortest_A": 2.09, "within_2.65_A": {"per_nm2": 12.4, "mean_A": 2.15}}, "Mo-Ti": {"shortest_A": 2.59, "within_3.48_A": {"per_nm2": 41.4, "mean_A": 3.09}}}, "atoms_at_the_interface": {"lower Mo": {"Mo": {"atoms": 6, "mean_bader_charge_e": 0.17}}, "TiC": {"Ti": {"atoms": 5, "mean_bader_charge_e": 1.68}, "C": {"atoms": 5, "mean_bader_charge_e": -1.8}}}}, "TiC | upper Mo": {"spacing_of_the_two_first_layers_A": 2.14, "their_ranges_of_heights_A": [0.74, 0.32], "pairs_of_the_two_materials": {"C-Mo": {"shortest_A": 2.09, "within_2.65_A": {"per_nm2": 12.4, "mean_A": 2.15}}, "Ti-Mo": {"shortest_A": 2.59, "within_3.48_A": {"per_nm2": 41.4, "mean_A": 3.09}}}, "atoms_at_the_interface": {"TiC": {"Ti": {"atoms": 5, "mean_bader_charge_e": 1.68}, "C": {"atoms": 5, "mean_bader_charge_e": -1.8}}, "upper Mo": {"Mo": {"atoms": 6, "mean_bader_charge_e": 0.17}}}}, "the leads' deeper relaxed planes": {"lower Mo": {"Mo": {"atoms": 14, "mean_bader_charge_e": 0.01}}, "upper Mo": {"Mo": {"atoms": 14, "mean_bader_charge_e": 0.01}}}, "net_bader_charge_e_per_nm2": {"lower Mo": 2.1, "TiC": -4.2, "upper Mo": 2.1}}, "structure": {"about": "The relaxed slab. Its first 14 atoms and its next 14 are perfect crystal, which the lower and the upper lead continue.", "cell_A": [[4.4131, 0.0, 0.0], [-2.2066, 10.9581, 0.0], [0.0, 0.0, 42.0]], "atoms_A": [["Mo", 2.207, 4.696, 8.744], ["Mo", 0.0, 3.131, 8.744], ["Mo", 2.207, 1.565, 8.744], ["Mo", 0.0, 0.0, 8.744], ["Mo", 0.0, 9.393, 8.744], ["Mo", 2.207, 7.827, 8.744], ["Mo", 0.0, 6.262, 8.744], ["Mo", 2.207, 3.131, 6.5], ["Mo", 0.0, 1.565, 6.5], ["Mo", 2.207, 0.0, 6.5], ["Mo", 2.207, 9.393, 6.5], ["Mo", 0.0, 7.827, 6.5], ["Mo", 2.207, 6.262, 6.5], ["Mo", 0.0, 4.696, 6.5], ["Mo", 0.002, 9.1, 32.916], ["Mo", 2.209, 10.665, 32.916], ["Mo", 2.209, 1.272, 32.916], ["Mo", 0.002, 2.838, 32.916], ["Mo", 2.209, 4.403, 32.916], ["Mo", 0.002, 5.969, 32.916], ["Mo", 2.209, 7.534, 32.916], ["Mo", 0.002, 7.534, 35.161], ["Mo", 2.209, 9.1, 35.161], ["Mo", 0.002, 10.665, 35.161], ["Mo", 0.002, 1.272, 35.161], ["Mo", 2.209, 2.838, 35.161], ["Mo", 0.002, 4.403, 35.161], ["Mo", 2.209, 5.969, 35.161], ["Mo", 2.205, 9.354, 15.588], ["Mo", 0.002, 7.574, 15.496], ["Mo", 2.211, 6.04, 15.282], ["Mo", 2.201, 3.367, 15.27], ["Mo", -0.003, 1.822, 15.479], ["Mo", 2.208, 0.032, 15.581], ["Mo", 2.209, 7.836, 13.228], ["Mo", 0.002, 6.266, 13.19], ["Mo", 2.206, 4.697, 13.115], ["Mo", -0.004, 3.128, 13.187], ["Mo", 2.203, 1.555, 13.224], ["Mo", 0.001, 0.007, 13.282], ["Mo", -0.002, 9.384, 13.283], ["Mo", 2.207, 6.278, 10.955], ["Mo", 0.0, 4.697, 10.966], ["Mo", 2.206, 3.114, 10.953], ["Mo", -0.001, 1.554, 10.997], ["Mo", 2.207, -0.01, 11.017], ["Mo", 2.206, 9.4, 11.019], ["Mo", 0.0, 7.837, 11.0], ["Ti", 0.0, 4.717, 17.486], ["Ti", 2.207, 2.4, 17.674], ["Ti", 0.0, 0.273, 17.805], ["Ti", 0.0, 9.123, 17.814], ["Ti", 2.206, 7.011, 17.704], ["C", 0.0, 2.437, 17.506], ["C", 2.206, 0.273, 17.657], ["C", 2.206, 9.125, 17.677], ["C", 0.0, 6.974, 17.537], ["C", 2.206, 4.71, 17.075], ["Ti", -0.001, 2.529, 19.715], ["Ti", 2.207, 0.315, 19.832], ["Ti", 2.206, 9.086, 19.858], ["Ti", 0.0, 6.888, 19.748], ["Ti", 2.206, 4.716, 19.729], ["C", 0.0, 0.311, 19.831], ["C", 0.0, 9.086, 19.871], ["C", 2.206, 6.893, 19.754], ["C", 0.0, 4.711, 19.591], ["C", 2.207, 2.528, 19.712], ["Ti", 0.0, 0.309, 21.941], ["Ti", 0.0, 9.08, 21.928], ["Ti", 2.206, 6.908, 21.909], ["Ti", 0.0, 4.709, 21.799], ["Ti", 2.206, 2.523, 21.825], ["C", 2.206, 9.085, 22.065], ["C", 0.0, 6.903, 21.902], ["C", 2.206, 4.71, 21.786], ["C", -0.001, 2.526, 21.825], ["C", 2.206, 0.31, 21.944], ["Ti", 2.206, 9.079, 24.171], ["Ti", 0.0, 6.785, 23.952], ["Ti", 2.206, 4.673, 23.842], ["Ti", -0.001, 2.565, 23.851], ["Ti", 2.206, 0.438, 23.982], ["C", 2.206, 6.821, 24.119], ["C", 0.0, 4.671, 23.979], ["C", 2.206, 2.564, 24.0], ["C", -0.001, 0.401, 24.151], ["C", 0.0, 9.085, 24.582], ["Mo", 0.001, 4.442, 26.069], ["Mo", 2.204, 6.221, 26.161], ["Mo", -0.005, 7.756, 26.374], ["Mo", 0.005, 10.429, 26.387], ["Mo", 0.002, 1.016, 26.178], ["Mo", 2.205, 2.806, 26.076], ["Mo", -0.003, 5.959, 28.43], ["Mo", 2.204, 7.529, 28.467], ["Mo", 0.0, 9.099, 28.543], ["Mo", 2.21, 10.668, 28.471], ["Mo", 2.21, 1.282, 28.434], ["Mo", -0.001, 2.831, 28.376], ["Mo", 2.208, 4.411, 28.375], ["Mo", 0.0, 7.518, 30.705], ["Mo", 2.208, 9.099, 30.692], ["Mo", 0.002, 10.682, 30.706], ["Mo", 0.002, 1.283, 30.662], ["Mo", 2.207, 2.848, 30.642], ["Mo", 0.002, 4.395, 30.64], ["Mo", 2.207, 5.959, 30.659]]}, "run_times": ["r²SCAN relaxation of a bulk crystal, in our DFT code (1 atoms): 4 s on 8 vCPUs (AMD EPYC).", "r²SCAN relaxation of a bulk crystal, in our DFT code (2 atoms): 9 s on 16 vCPUs (Intel Xeon Platinum 8488C).", "r²SCAN relaxation of the bulk crystals on their common plane lattice, in our DFT code (2 atoms): 105 s on 16 vCPUs (Intel Xeon).", "search for the stack's forms with the learned potentials PET-MAD-XS and PET-MAD, 2 runs (108 atoms): 755 to 1,228 s each on 16 vCPUs (AMD EPYC).", "r²SCAN relaxation of the stack, in our DFT code, 4 runs (108 to 110 atoms): 766 to 1,276 s each on 16 vCPUs (Intel Xeon).", "r²SCAN single point of a strained bulk crystal, in our DFT code (1 atoms): 18 s on 16 vCPUs (AMD EPYC).", "r²SCAN single point, in our DFT code (108 atoms): 1,003 s on 32 vCPUs (AMD EPYC).", "r²SCAN relaxation of one of the parted halves, in our DFT code, 2 runs (35 to 74 atoms): 86 to 309 s each on 16 vCPUs (Intel Xeon).", "r²SCAN single point, in our DFT code, 2 runs (35 to 74 atoms): 1,029 to 1,135 s each on 16 vCPUs (AMD EPYC, Intel Xeon).", "PBEsol relaxation of a bulk crystal, in our DFT code (1 atoms): 6 s on 8 vCPUs (AMD EPYC).", "PBEsol single point, in our DFT code, 2 runs (35 to 74 atoms): 457 to 629 s each on 16 vCPUs (AMD EPYC, Intel Xeon).", "RPBE relaxation of a bulk crystal, in our DFT code (1 atoms): 6 s on 8 vCPUs (AMD EPYC).", "RPBE single point, in our DFT code, 2 runs (35 to 74 atoms): 367 to 603 s each on 16 vCPUs (Intel Xeon).", "PBEsol single point, in our DFT code (108 atoms): 523 s on 32 vCPUs (AMD EPYC).", "RPBE single point, in our DFT code (108 atoms): 998 s on 32 vCPUs (Intel Xeon).", "PBEsol single point of a strained bulk crystal, in our DFT code (1 atoms): 14 s on 16 vCPUs (AMD EPYC).", "RPBE single point of a strained bulk crystal, in our DFT code (1 atoms): 15 s on 16 vCPUs (AMD EPYC).", "r²SCAN transmission in our DFT code (178 atoms): 2,404 s on 32 vCPUs (Intel Xeon).", "PBEsol transmission in our DFT code (178 atoms): 1,843 s on 32 vCPUs (AMD EPYC 9755).", "LAK transmission in our DFT code (178 atoms): 1,638 s on 32 vCPUs (Intel Xeon)."]}